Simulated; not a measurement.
{"formula": "Sc6As3PS2", "space_group": "C2/m", "property": "electric field gradients and quadrupole couplings", "method": {"name": "r²SCAN", "program": "dft", "known_error": "In our tests on 74 crystals, 83 quadrupole couplings of various elements lay typically 10% from the measured ones, and within 25% four times in five, though small ones can be far off."}, "notes": ["The gradients are for atoms at rest. Vzz is the tensor's principal value of largest size. A coupling is the size of eQVzz/h, for the isotope's tabulated quadrupole moment Q (Stone, IAEA, INDC(NDS)-0833, 2021). A site's number counts its element's sites in the structure's order."], "caution": "Some of these results are doubtful; see the notes after them.", "structure": {"cell": {"a": 16.541, "b": 3.793, "c": 7.586, "beta": 103.28}, "sites": [["Sc", "4i", 0.1638, 0, 0.582], ["Sc", "4i", 0.1659, 0, 0.0836], ["Sc", "4i", 0.4999, 0, 0.2565], ["As", "2a", 0, 0, 0], ["As", "4i", 0.3321, 0, 0.667], ["P", "2c", 0, 0, 0.5], ["S", "4i", 0.3324, 0, 0.1644]], "relaxed_in": "r²SCAN", "starting_structure": "a calculated one from the Alexandria database"}, "values": {"sites": {"Sc1": {"Vzz_1e21_V_per_m2": -1.67, "asymmetry": 0.13, "isotope": "45Sc", "quadrupole_coupling_size_MHz": 8.9, "highest_NQR_line_MHz": 1.9}, "Sc2": {"Vzz_1e21_V_per_m2": 0.16, "asymmetry": 0.09, "isotope": "45Sc", "quadrupole_coupling_size_MHz": 0.839, "highest_NQR_line_MHz": 0.18}, "Sc3": {"Vzz_1e21_V_per_m2": 1.7, "asymmetry": 0.0, "isotope": "45Sc", "quadrupole_coupling_size_MHz": 9.05, "highest_NQR_line_MHz": 1.94}, "As1": {"Vzz_1e21_V_per_m2": -1.47, "asymmetry": 0.31, "Vzz_axis": "towards a neighbouring Sc", "isotope": "75As", "quadrupole_coupling_size_MHz": 11.0, "highest_NQR_line_MHz": 5.61}, "As2": {"Vzz_1e21_V_per_m2": 0.78, "asymmetry": 0.52, "Vzz_axis": "along a (towards a neighbouring Sc)", "isotope": "75As", "quadrupole_coupling_size_MHz": 5.9, "highest_NQR_line_MHz": 3.08}, "P": {"Vzz_1e21_V_per_m2": -0.33, "asymmetry": 0.8}, "S": {"Vzz_1e21_V_per_m2": -0.71, "asymmetry": 0.45, "isotope": "33S", "quadrupole_coupling_size_MHz": 1.19, "highest_NQR_line_MHz": 0.613}}}, "ground_state": {"method": "r²SCAN", "program": "dft", "energy_above_hull_meV_per_atom": 8, "magnetic_order": "none"}, "notes_on_the_results": {"notes": ["At As1, a coarser mesh of k-points changes the gradient by 6%.", "At As2, a coarser mesh of k-points changes the gradient by 9%.", "By Löwdin's projections, As1's p orbital along the axis of Vzz holds 1.39 electrons, and the two across it 1.39 each on average; As2's p orbital along the axis of Vzz holds 1.38 electrons, and the two across it 1.39 each on average. These counts move charge from anions to cations, so they compare only between sites with like neighbours, and to about 0.03 electron. In our tests an imbalance of under 0.2 electron followed the gradient poorly.", "At Sc1, Sc2, Sc3, P and S, a coarser mesh of k-points may change the gradient by up to a quarter, or by 0.04 × 10²¹ V/m² where it is small."]}, "run_times": {"this_property": ["r²SCAN single point with electric field gradients, 2 runs (12 atoms): 16 s (450 k-points) and 25 s (972 k-points) on 16 vCPUs (AMD EPYC).", "r²SCAN single point (12 atoms, 450 k-points): 24 s on 16 vCPUs (AMD EPYC).", "Together these used 17 vCPU-minutes."]}}